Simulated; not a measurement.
{"formula": "Sr2Ni3PdAs4", "space_group": "P-4m2", "property": "relaxed structure and formation energy", "method": {"name": "r²SCAN", "program": "dft", "known_error": "On compounds other than oxides and halides in our tests, it missed measured formation enthalpies by 0.06 eV per atom and volumes by 1.6% on average. Its competing phases and elements may have used any of our builds. Put on one zero, their energies agreed within 0.13 meV per atom in nine of ten, but about one magnetic run in fifty ended in another state."}, "notes": ["A learned potential took the relaxation's first steps, and DFT finished it. No distortion of lower symmetry was looked for, except any that an order of spins or orbitals brings, so the crystal may be unstable against one.", "The hull is built from a list of measured and predicted phases of these elements, in the same method. Most of those were relaxed by a learned potential and then loosely by DFT, which in a few left the potential's cell as it was.", "In our tests the cohesive energies of 22 transition metals missed by 0.4 eV per atom on average, and a compound carries its elements' errors in proportion.", "The states at the Fermi level are averaged over about 0.1 eV.", "A label such as Ni1 counts that element's sites, in the structure's order.", "Our list of phases has no other structure of this formula, so none was compared."], "values": {"formation_energy_eV_per_atom": -0.737, "energy_above_hull_meV_per_atom": 23, "cohesive_energy_eV_per_atom": 4.05, "band_gap_eV": 0.0, "states_at_fermi_level_per_eV_per_atom": 0.59, "unenhanced_sommerfeld_coefficient_mJ_per_K2_per_mol_of_atoms": 1.39, "density_g_per_cm3": 7.06, "volume_Å3_per_atom": 17.82, "magnetic_order": "none", "dimensions_of_bonding": 3, "is_polar": false, "nearest_neighbours_Å": {"Ni–As": 2.41, "Pd–As": 2.53, "Sr–As": 3.22}, "neighbours": {"Sr": "8 As (4 at 3.22 and 4 at 3.23 Å), 6 Ni (2 at 3.26 and 4 at 3.30 Å) and 2 Pd at 3.26 Å [1 more As at 3.79 Å]", "Ni1": "4 As at 2.53 Å, 4 Pd at 3.03 Å and 4 Sr at 3.26 Å [NiAs₄ tetrahedron, angles 106 to 116°]", "Ni2": "5 As at 2.41 Å [distorted NiAs₅ square pyramid]", "Pd": "4 As at 2.53 Å, 4 Ni at 3.03 Å and 4 Sr at 3.26 Å [PdAs₄ tetrahedron, angles 106 to 116°]", "As1 and As2": "4 Ni at 2.41 Å and 4 Sr at 3.22 Å", "As3": "3 Ni (1 at 2.41 and 2 at 2.53 Å), 2 Pd at 2.53 Å and 4 Sr at 3.23 Å"}, "shortest_distances_of_other_pairs_Å": {"Ni–Ni": 3.74}, "lowest_mixture_of_other_formulas": [{"formula": "SrNi2As2", "space_group": "I4/mmm", "share_of_atoms": 0.667, "formation_energy_eV_per_atom": -0.729, "structure_is_from": "the Materials Project"}, {"formula": "Sr2Pd3As3", "space_group": "Immm", "share_of_atoms": 0.267, "formation_energy_eV_per_atom": -0.951, "structure_is_by_analogy": true}, {"formula": "Ni11As8", "space_group": "P4_12_12", "share_of_atoms": 0.045, "formation_energy_eV_per_atom": -0.309, "structure_is_from": "the Materials Project"}, {"formula": "NiAs2", "space_group": "Pnnm", "share_of_atoms": 0.021, "formation_energy_eV_per_atom": -0.28, "structure_is_from": "the Materials Project"}], "energy_above_that_mixture_meV_per_atom": 23}, "structure": {"cell": {"a": 4.286, "c": 9.701}, "sites": [["Sr", "2g", 0, 0.5, 0.2529], ["Ni", "1a", 0, 0, 0], ["Ni", "2g", 0, 0.5, 0.6134], ["Pd", "1b", 0.5, 0.5, 0], ["As", "1c", 0.5, 0.5, 0.5], ["As", "1d", 0, 0, 0.5], ["As", "2g", 0, 0.5, 0.862]], "relaxed_in": "r²SCAN", "before_relaxation": {"source": "a calculated one from the Alexandria database", "space_group": "P-4m2", "cell": {"a": 4.326, "c": 9.753}, "sites": [["Sr", "2g", 0, 0.5, 0.2521], ["Ni", "1a", 0, 0, 0], ["Ni", "2g", 0, 0.5, 0.6142], ["Pd", "1b", 0.5, 0.5, 0], ["As", "1c", 0.5, 0.5, 0.5], ["As", "1d", 0, 0, 0.5], ["As", "2g", 0, 0.5, 0.8624]]}}, "notes_on_the_results": {"notes": ["Through its 8 As, Sr shares faces with 4 Sr and 5 Ni, edges with 4 Sr, 2 Ni and 2 Pd, and corners with 4 Sr, 8 Ni and 4 Pd. Through its 4 As, Ni1 shares edges with 4 Sr and 4 Pd, and corners with 8 Sr and 8 Ni (Ni–As–Ni 116 to 122°). Through its 5 As, Ni2 shares faces with 5 Sr, edges with 4 Ni, and corners with 4 Sr, 6 Ni (Ni–As–Ni 122 to 126°) and 2 Pd. Through its 4 As, Pd shares edges with 4 Sr and 4 Ni, and corners with 8 Sr, 4 Ni and 4 Pd (Pd–As–Pd 116°).", "The formation energy is relative to fcc Sr (ferromagnetic in r²SCAN, unlike the real metal; the moments lower that metal by about 8 meV per Sr atom), ferromagnetic fcc Ni, fcc Pd (ferromagnetic in r²SCAN, unlike the real metal; the moments lower that metal by about 10 meV per Pd atom) and black As (not its usual form).", "No lower state came from starting with parallel or opposed spins. The first, coarse run had moments, which died in the relaxation."]}, "run_times": {"relaxation_and_ground_state": ["The learned potential PET-OMat, first guess at the structure, which DFT may not use (10 atoms): 12 s on 4 vCPUs (AMD EPYC).", "r²SCAN single point, 9 runs (10 atoms): from 11 s (192 k-points, light settings) to 38 s (192 k-points, spin-polarised, light settings) on 4 vCPUs (AMD EPYC), summing to 3.2 min.", "r²SCAN single point, 3 runs (20 atoms, spin-polarised, light settings): from 20 s (100 k-points) to 54 s (128 k-points) on 16 vCPUs (AMD EPYC), summing to 97 s.", "r²SCAN relaxation, 2 runs (10 atoms, 216 k-points, spin-polarised, 5 steps): 19 s each on 16 vCPUs (AMD EPYC).", "r²SCAN single point with band energies (10 atoms, 256 k-points, bands at 126 k-points): 17 s on 16 vCPUs (AMD EPYC).", "Together these used 54 vCPU-minutes."]}}